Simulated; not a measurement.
{"material": "amorphous Si₄O₅N₂", "defect": "interstitial Ni", "method": "These results are calculated by density functional theory, in the hybrid HSE06 unless a key names another functional. The film is modelled by 6 periodic cells, with no surface, which were chosen from 32 for a low energy, a wide gap and few dangling bonds. First learned NEP potentials quenched them from the melt at about 4 K/ps and a chosen density, with springs against gas molecules, and the learned PET-MAD-S 1.6 annealed those. r²SCAN then aged each by keeping whichever of over 100 local disturbances lowered it, and r²SCAN+rVV10 relaxed it to zero stress. Plain r²SCAN then relaxed its atoms once more. Each site is a random hollow of a cell. The film only relaxes about the defect, and isn't melted or annealed with it, so an impurity that was there during growth may be bonded otherwise. The search can move the defect by a bond or more, and to another place at each charge. Our plane-wave PAW DFT code relaxed each charge at fixed volume and spin, first in r²SCAN (500 eV) from distorted starts and from the neighbouring charges' structures, and then in HSE06 (450 eV) from the best of those, at the k-point (¼, ¼, ¼), with Γ too for the band edges. Spin–orbit coupling and zero-point motion are left out. Charged cells have Kumagai and Oba's correction, and vertical levels that of Gake et al., both in our own code, with the film's dielectric constants from perturbation theory in r²SCAN, at Γ in one to three of its cells.", "known_error": "In our tests, mostly on vacancies, H and main-group guests in oxides and nitrides, a site's thermodynamic level in HSE06 moved by 0.05 eV in VASP at the same structures (root mean square), by 0.2 in a cell four times as large, and by 0.2 with 60% more starts, which moved a mean of six sites by 0.1. Most hardly moved, and a few by 1 eV or more. Those starts moved HSE06's vertical levels by 0.4 eV, and formation energies in both HSE06 and r²SCAN by 0.2, apart from two sites in Si₃N₄. Where we compared them, HSE06's gaps of such cells lay from about 1.5 eV under measured ones (SiO₂ and AlN) to about 1 over (Nb₂O₅), so whether a level near an edge is in a real film's gap isn't settled.", "check_against_measurements": "We found no measured level of an identified defect in an amorphous nitride. In HSE06, eleven vertical levels in amorphous oxides were 0.9 eV from measured absorption, photoemission and detrapping energies (root mean square), which misses our bar of 0.6, though an absorption also has the attraction that these leave out. The error in a change was 1.2 eV, against 2.1 for predicting none. HSE06's thermodynamic levels in two silicate glasses failed against redox potentials in melts: under 80% of pairs were in order, and changes were worse than predicting none. A melt compensates each charge and these cells don't, and the errors follow the defect's charge, by about 1 eV for each unit.", "warnings": ["Some of these results are doubtful; see the notes after them."], "definitions": "A level is the Fermi level at which two relaxed charges are equal in energy, whatever barrier lies between them. A vertical level keeps the atoms of its first charge, and has no attraction between electron and hole. Each method's edges are its own highest filled and lowest empty levels of the same cell with nothing added. They can be tail states, and they and the film's own traps can lie on the miscoordinated atoms that a fast quench leaves. U is the level at which a charge gains an electron less that at which it loses one. It is given only at sites where every carrier is on or beside the defect, and the spin on the Ni changes in both steps with no bond between anions made or broken, so its mean needn't be the difference of the mean levels. A carrier counts as spread if under about half of it lies in a sphere of 15 atoms' volume. So small a cell can't hold a shallow, hydrogen-like state. A state with no unpaired electron is spin-restricted. Each method has its own state of each charge, which is the lowest that it found, except that one with a spread carrier has to be 0.7 eV lower to count, and one with a carrier trapped elsewhere 0.5 eV. Charges that weren't tried can be lower, as the film itself can trap further carriers. A bond is any contact within 0.45 Å of the covalent radii's sum that no third atom bridges at over 80°. Formation energies have the Fermi level at the method's own valence edge, and exchange atoms with fcc Ni. They leave out what the glass itself gained, where undoing the defect shows a gain. If the Ni held all the change, its formal valence would be the charge. An atom's spin or share is that in its Voronoi cell.", "charges_tried": ["+2", "+1", "0"], "charges_left_out_as_too_large_for_the_cell": ["+4", "+3"], "site": "2 of 6", "place_angstrom": [1.25, 6.59, 8.94], "the_host_cells_atoms_by_number_of_bonds_in_r2scan": {"N": {"3": 20}, "O": {"2": 50}, "Si": {"4": 40}}, "structure_before_relaxing_made_from_the_r2scan_host": {"lattice_angstrom": [[11.634, -0.256, 0.171], [-0.246, 10.845, -0.217], [0.17, -0.221, 11.274]], "positions_angstrom": {"N1": [8.32, 10.47, 7.7], "N2": [6.98, 2.44, 10.48], "N3": [9.08, 9.71, 2.35], "N4": [3.96, 1.21, 9.97], "N5": [8.33, 8.08, 0.65], "N6": [2.62, 1.89, 1.25], "N7": [1.81, 10.09, 5.14], "N8": [1.41, 1.36, 3.61], "N9": [5.89, -0.08, 9.21], "N10": [10.74, 10.32, 4.77], "N11": [5.42, 3.19, 5.36], "N12": [10.48, 3.26, 8.0], "N13": [1.07, 9.55, 2.85], "N14": [8.21, -0.28, 4.99], "N15": [11.22, 9.08, 0.45], "N16": [10.86, 7.43, 2.22], "N17": [5.6, 4.95, 9.58], "N18": [10.18, 1.37, 3.58], "N19": [5.34, 3.08, 8.09], "N20": [-0.11, 7.8, 4.72], "O21": [5.24, 10.31, 4.9], "O22": [11.15, 0.43, 7.83], "O23": [4.52, 2.61, 2.85], "O24": [7.87, 3.74, 8.15], "O25": [1.38, 0.36, 10.49], "O26": [5.9, 7.86, 4.61], "O27": [11.75, 2.07, 5.91], "O28": [9.12, 4.36, 5.88], "O29": [1.71, 5.86, 5.17], "O30": [5.25, 1.02, 0.85], "O31": [6.88, 5.55, 5.53], "O32": [10.81, 0.75, 0.96], "O33": [8.95, 2.41, 1.3], "O34": [11.31, 6.09, 7.1], "O35": [4.63, 5.37, 6.89], "O36": [10.32, 8.5, 7.99], "O37": [0.43, 4.8, 9.52], "O38": [9.09, 1.88, 6.39], "O39": [10.16, 10.27, 9.82], "O40": [7.41, 8.49, 9.22], "O41": [11.44, 5.17, 3.67], "O42": [3.54, 6.33, 0.11], "O43": [1.93, 2.99, 10.53], "O44": [6.6, 1.35, 3.65], "O45": [4.68, 5.6, 4.21], "O46": [3.8, 8.44, 5.98], "O47": [1.3, 2.67, 8.06], "O48": [5.39, 4.92, 1.01], "O49": [9.62, 3.59, 10.44], "O50": [6.78, 3.88, 3.09], "O51": [9.83, 5.87, 9.06], "O52": [6.67, 6.44, 2.63], "O53": [2.02, 3.88, 3.31], "O54": [6.73, 1.18, 6.71], "O55": [2.93, 9.96, 7.92], "O56": [6.09, 7.11, 11.06], "O57": [4.26, 7.54, 2.4], "O58": [2.06, 6.27, 2.49], "O59": [3.76, 0.11, 2.95], "O60": [8.78, 6.82, 6.79], "O61": [7.9, 4.72, 0.89], "O62": [6.95, 9.66, 11.48], "O63": [6.14, 9.01, 7.02], "O64": [4.24, 1.04, 7.07], "O65": [9.13, 6.36, 4.19], "O66": [6.45, 9.67, 2.68], "O67": [0.09, 3.08, 1.82], "O68": [2.95, 4.62, 8.71], "O69": [2.01, 8.18, 0.84], "O70": [1.51, 8.06, 6.86], "Si71": [2.51, 9.27, 6.49], "Si72": [5.29, 8.89, 5.67], "Si73": [1.54, 2.6, 2.43], "Si74": [11.56, 1.11, 4.63], "Si75": [6.72, -0.16, 4.16], "Si76": [0.34, 9.4, 4.43], "Si77": [10.49, 4.37, 9.31], "Si78": [3.0, 7.06, 1.46], "Si79": [7.26, 8.17, 10.78], "Si80": [9.61, -0.23, 3.99], "Si81": [10.37, 1.9, 1.97], "Si82": [0.77, 6.97, 5.93], "Si83": [4.51, 4.57, 8.3], "Si84": [0.61, 8.67, 1.5], "Si85": [8.27, 3.31, 0.14], "Si86": [5.83, 2.75, 3.75], "Si87": [5.39, 4.93, 5.53], "Si88": [6.72, 4.99, 1.93], "Si89": [8.46, 5.8, 5.57], "Si90": [2.5, 1.51, 10.84], "Si91": [2.34, -0.09, 3.72], "Si92": [1.65, 3.8, 9.18], "Si93": [5.25, 5.72, 11.05], "Si94": [8.2, 0.55, 6.51], "Si95": [1.43, 5.33, 3.64], "Si96": [11.58, -0.48, 11.16], "Si97": [4.25, 0.28, 8.54], "Si98": [6.59, 3.53, 9.15], "Si99": [11.54, 2.0, 7.51], "Si100": [5.68, 1.1, 10.53], "Si101": [7.59, 9.44, 1.58], "Si102": [9.94, 10.1, 8.23], "Si103": [10.06, 6.89, 7.78], "Si104": [6.86, 9.72, 8.29], "Si105": [9.06, 3.33, 7.1], "Si106": [5.33, 6.9, 3.45], "Si107": [5.42, 2.12, 6.72], "Si108": [4.08, 1.36, 1.93], "Si109": [10.67, 6.61, 3.7], "Si110": [9.84, 8.48, 1.32], "Ni111": [1.25, 6.59, 8.94]}}, "gap_in_hse06_ev": 5.33, "gap_in_r2scan_ev": 4.35, "levels": [{"charges": "+2/+1", "above_valence_edge_in_hse06_ev": 0.53, "below_conduction_edge_in_hse06_ev": 4.79, "above_valence_edge_in_r2scan_ev": 0.11}, {"charges": "+1/0", "above_valence_edge_in_hse06_ev": 3.29, "below_conduction_edge_in_hse06_ev": 2.04, "above_valence_edge_in_r2scan_ev": 2.06}], "vertical_levels": [{"from_charge": "+2", "to_charge": "+1", "above_valence_edge_in_hse06_ev": 2.22, "below_conduction_edge_in_hse06_ev": 3.11}, {"from_charge": "+1", "to_charge": "+2", "above_valence_edge_in_hse06_ev": -0.97, "below_conduction_edge_in_hse06_ev": 6.3, "notes_on_hse06": ["Here it lies within the valence band."]}, {"from_charge": "+1", "to_charge": "0", "above_valence_edge_in_hse06_ev": 4.36, "below_conduction_edge_in_hse06_ev": 0.96}, {"from_charge": "0", "to_charge": "+1", "above_valence_edge_in_hse06_ev": 1.99, "below_conduction_edge_in_hse06_ev": 3.34}], "u_by_charge_in_hse06_ev": {"+1": 2.76}, "states_in_hse06": [{"charge": "+2", "unpaired_electrons": 2, "carriers": "on or beside the defect", "lowest_of_the_charges_tried_at_fermi_levels": "below 0.53 eV", "formation_energy_in_r2scan_ev": 0.82, "correction_included_in_hse06_ev": 1.63, "bonds_of_the_added_Ni": "N at 1.95, O at 2.04, N at 2.07, O at 2.22 Å", "atoms_with_most_spin": [{"atom": "Ni111", "spin": 1.73}, {"atom": "N5", "spin": 0.12, "from_the_added_atom_angstrom": 1.9, "bonds": "Si at 1.67, Si at 1.68, Ni at 1.95 Å"}], "other_minima": [{"uncorrected_energy_over_this_in_hse06_ev": 0.64, "unpaired_electrons": 0}], "unpaired_electrons_tried_in_either_method": [0, 2], "starts": {"HSE06": 2, "r²SCAN": 19}, "largest_force_ev_per_angstrom": 0.012, "relaxed_positions_of_atoms_that_moved_over_0.15_angstrom": {"N3": [8.91, 9.58, 2.35], "N5": [8.83, 7.85, 0.07], "O21": [5.17, 10.41, 5.0], "O26": [5.93, 8.02, 4.52], "O32": [10.81, 0.59, 1.1], "O36": [10.33, 8.43, 8.23], "O44": [6.71, 1.56, 3.9], "O50": [6.74, 4.0, 3.19], "O56": [6.33, 6.98, 11.18], "O62": [7.08, 9.42, 11.53], "O66": [6.23, 10.12, 2.7], "Si75": [6.66, 0.04, 4.34], "Si79": [7.48, 7.99, 10.75], "Si86": [5.8, 2.87, 3.83], "Si101": [7.38, 9.77, 1.74], "Ni111": [-1.05, 7.74, 10.06]}}, {"charge": "+1", "unpaired_electrons": 1, "carriers": "on or beside the defect", "lowest_of_the_charges_tried_at_fermi_levels": "above 0.53 eV and below 3.29 eV", "formation_energy_in_r2scan_ev": 0.93, "correction_included_in_hse06_ev": 0.53, "bonds_of_the_added_Ni": "N at 1.99, O at 2.01 Å", "atoms_with_most_spin": [{"atom": "Ni111", "spin": 0.97}], "other_minima": [{"uncorrected_energy_over_this_in_hse06_ev": 0.28, "unpaired_electrons": 1}], "unpaired_electrons_tried_in_either_method": [1, 3], "starts": {"HSE06": 2, "r²SCAN": 16}, "largest_force_ev_per_angstrom": 0.021, "relaxed_positions_of_atoms_that_moved_over_0.15_angstrom": {"O32": [10.87, 0.63, 1.04], "O51": [10.0, 5.99, 9.13], "Ni111": [-0.75, 7.54, 10.22]}}, {"charge": "0", "unpaired_electrons": 0, "carriers": "on or beside the defect", "lowest_of_the_charges_tried_at_fermi_levels": "above 3.29 eV", "formation_energy_in_r2scan_ev": 2.99, "bonds_of_the_added_Ni": "N at 1.90, O at 2.01, Si at 2.26 Å", "other_minima": [{"uncorrected_energy_over_this_in_hse06_ev": 0.51, "unpaired_electrons": 2}], "unpaired_electrons_tried_in_either_method": [0, 2], "starts": {"HSE06": 2, "r²SCAN": 22}, "largest_force_ev_per_angstrom": 0.018, "relaxed_positions_of_atoms_that_moved_over_0.15_angstrom": {"N5": [8.09, 7.98, 0.73], "N15": [11.23, 8.95, 0.35], "O32": [10.92, 0.64, 1.0], "O33": [9.01, 2.3, 1.19], "O51": [10.01, 6.01, 9.22], "O56": [5.88, 7.21, 10.98], "Si110": [9.74, 8.27, 1.18], "Ni111": [-0.82, 7.56, 10.35]}}], "notes_on_the_results": {"warnings": ["HSE06 often shares a hole between two O in silica, as at five of our six sites of Al there, where spin resonance finds it on one."]}}